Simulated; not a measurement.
{"formula": "SeOCl2", "space_group": "P2_1/c", "property": "band gap", "method": {"name": "HSE06, without phonons or spin–orbit coupling, but for the values that name the coupling", "program": "dft", "known_error": "In our tests on crystals of molecules or rare-gas atoms, HSE06's gap was 2 to 4.6 eV narrower than our G₀W₀'s and 3.8 narrower than one measured band gap, though 0.3 above one edge of absorption."}, "notes": ["HSE06's band edges were sought on its k-mesh, at points where the ground state's bands lie at or near their edges, and where its own levels pointed to a narrower gap. So a place that symmetry doesn't fix is usually taken from those bands, and is only rough.", "Coordinates of k are in the reciprocal axes of the conventional cell."], "structure": {"cell": {"a": 8.843, "b": 5.78, "c": 7.398, "beta": 100.64}, "sites": [["Se", "4e", 0.1555, 0.0646, 0.2405], ["Cl", "4e", 0.2573, 0.7281, 0.9187], ["Cl", "4e", 0.3781, 0.2281, 0.2253], ["O", "4e", 0.0796, 0.2705, 0.8761]], "relaxed_in": "r²SCAN+rVV10", "starting_structure": "a calculated one from the Open Quantum Materials Database"}, "values": {"band_gap_eV": 4.34, "gap_type": "indirect", "valence_top_at": "Γ", "conduction_bottom_at": "zone-boundary point k = (0.5, 0, 0)", "least_direct_gap_eV": 4.38, "least_direct_gap_at": "near k = (0.43, 0, −0.04)", "band_gap_with_spin_orbit_eV": 4.32}, "ground_state": {"method": "r²SCAN+rVV10", "program": "dft", "energy_above_hull_meV_per_atom": 0, "band_gap_eV": 3.47, "magnetic_order": "none"}, "notes_on_the_results": {"notes": ["The gap with spin–orbit coupling is HSE06's, less the 0.02 eV that the coupling takes from the gap in r²SCAN on this structure."]}, "run_times": {"this_property": ["HSE06 single point with band energies (16 atoms, 18 k-points, bands at 10 k-points): 26 s on 16 vCPUs (Intel Xeon).", "r²SCAN single point (16 atoms, 24 k-points): 12 s on 4 vCPUs (Intel Xeon).", "r²SCAN single point (16 atoms, 120 k-points): 11 s on 16 vCPUs (Intel Xeon).", "r²SCAN single point with band energies, 2 runs (16 atoms, 24 k-points): 8 s (bands at 31 k-points) and 17 s (bands at 85 k-points) on 16 vCPUs (Intel Xeon).", "r²SCAN single point with band energies (16 atoms, 24 k-points, bands at 20 k-points): 20 s on 4 vCPUs (Intel Xeon).", "r²SCAN+SOC single point with band energies (16 atoms, 24 k-points, with a search for the band edges over many further k-points): 21 s on 16 vCPUs (Intel Xeon).", "Together these used 24 vCPU-minutes.", "Of these, the runs added for a study of the band edges with spin–orbit coupling (methods run: r²SCAN, r²SCAN+SOC) used 17 vCPU-minutes.", "A calculation may also rest on runs that weren't added for it."]}}